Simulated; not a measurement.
{"formula": "SrB2O4", "space_group": "Pbcn", "property": "point defect", "of": {"defect": "Be on B's site"}, "method": {"name": "r²SCAN supercell at one k-point, searched from several starting structures in PBEsol, corrected for its size, and set against HSE06's band edges", "program": "VASP 6.6.1, with our DFT code for the band edges and the permittivity, and pydefect 0.10.1 for the correction", "known_error": "Twenty-four acceptors' levels were 0.26 eV from measured ones on average, and mostly too deep; formation energies were 0.5 eV off for Schottky and Frenkel pairs, nearly all in halides, and a like calculation of neutral oxygen vacancies was 0.8 eV off."}, "notes": ["Charges from +1 to −1 were calculated, in a supercell of 112 atoms whose images lie 10.9 Å apart. There, at one mean-value k-point, away from Γ, VASP relaxed nine defect structures with PBEsol, and then, with r²SCAN, the best at each charge that the defect held. A relaxation stops, often at its first step in the second functional, once it is predicted to gain under 4 meV more in the first or 8 meV in the second, and that gain is counted. One that runs out of steps may have up to 50 meV left. The size correction (after Kumagai and Oba) uses a static permittivity of 5.4 to 7.4 by axis.", "The remaining notes are on the crystal's structure and ground state.", "A real form can lie above another if it is made at high pressure or temperature. DFT can also misrank two forms, as r²SCAN puts rutile above anatase, and hcp Co above bcc.", "The gap in r²SCAN is typically 20 to 30% too narrow, by our tests."], "caution": "Some of these results are doubtful; see the notes after them.", "structure": {"cell": {"a": 12.033, "b": 4.343, "c": 6.583}, "sites": [["Sr", "4c", 0, 0.2382, 0.25], ["B", "8d", 0.1943, 0.3305, 0.6262], ["O", "8d", 0.091, 0.2364, 0.5944], ["O", "8d", 0.2112, 0.3503, 0.1471]], "relaxed_in": "r²SCAN", "starting_structure": "a measured one from the Crystallography Open Database"}, "values": {"host_band_gap_eV": 6.83, "stable_charges": [1, 0, -1], "transition_levels": [{"charges": "+1/0", "above_valence_band_eV": 0.24, "below_conduction_band_eV": 6.59}, {"charges": "0/-1", "above_valence_band_eV": 1.76, "below_conduction_band_eV": 5.07}], "formation_energy_with_fermi_level_at_valence_band_top_eV": {"+1": 2.37, "0": 2.61, "-1": 4.37}, "formation_energy_with_fermi_level_in_mid_gap_eV": 0.95, "growth_for_these_energies": {"favours_the_defect": "most", "chemical_potentials_from_elements_at_0_K_eV": {"Be": -5.25, "B": -5.14}, "in_equilibrium_with": ["O₂ gas at 1000 K and 1 bar", "solid Sr₃(BO₃)₂ from the Materials Project", "solid Sr₃BeB₅O₁₀(BO₃) from the Materials Project"]}, "unpaired_electrons": {"+1": 0, "0": 1, "-1": 0}, "capture_of_a_carrier": {"charge_before": 0, "captures": "electron", "zero_phonon_line_eV": 5.07, "relaxation_energy_eV": 1.43, "mean_phonon_energy_meV": 75, "huang_rhys_factor": 19.0, "classical_barrier_to_nonradiative_capture_eV": 2.31, "emission_peak_if_radiative_eV": 3.64, "emission_width_at_300_K_eV": 0.82}}, "ground_state": {"method": "r²SCAN", "program": "our DFT code", "energy_above_hull_meV_per_atom": 7, "magnetic_order": "none"}, "notes_on_the_results": {"notes": ["Aligned by the mean electrostatic potential, HSE06's valence-band top lies 0.86 eV below r²SCAN's, and its conduction-band bottom 0.35 eV above r²SCAN's, whose gap is 5.62 eV with the supercell's settings. Unless it is said below, a deep level stays put while those edges move, so its depth changes by that edge's shift.", "At a charge of −1, it has 3 O at 1.49 to 1.55 Å, where B had 3 O at 1.33 to 1.41 Å. At a charge of 0, with one unpaired electron and 79% of the atoms' spin on one O, it has 3 O at 1.48 to 1.54 Å, where B had 3 O at 1.33 to 1.41 Å. At a charge of +1, it has 3 O at 1.43 to 1.55 Å, where B had 3 O at 1.33 to 1.41 Å, and one O atom has moved 1.0 Å off its site, and two O have formed a bond of 1.55 Å.", "At a charge of 0 the defect can capture an electron from the conduction-band bottom, which frees 5.07 eV. The atoms then move, by 3.5 amu^½ Å in mass-weighted distance, and give 1.43 eV to phonons, so the emission peaks at 3.64 eV. Of that relaxation, 0.40 eV is the correction for the cell's size, mostly for the ions' polarisation beyond it. The motion and its forces are only those within the cell. By the forces that set off that motion, the phonons' mean energy is 75 meV, and so the Huang–Rhys factor is 19. That makes the band 0.77 eV wide at half its height in the cold, and 0.82 eV at 300 K. The two states' parabolas cross 2.3 eV up, which is the classical barrier to capture without light. Any error in HSE06's gap passes into these energies. Stiff modes rule the phonons' mean energy, so the Huang–Rhys factor is a lower bound. The electron is taken from its band's edge, though by this method it first traps itself in this crystal, by 0.53 eV, which would lower the zero-phonon line by as much. In our tests in GaN, this method's emission peaks were 0.15 to 0.9 eV too low.", "O₂ is taken as no richer than at 1000 K and 1 bar, and all else is at 0 K. With the Fermi level less than 2.47 eV below the conduction-band bottom its energy is below zero, so it would form until it had pushed the Fermi level back.", "The level (+1/0) lies inside r²SCAN's own valence band, and would leave the gap if it moved with that edge to HSE06's. By this method, the last hole at a charge of +1 is bound hardly more deeply, if at all, than one that traps itself in the perfect crystal, which gains 1.02 eV with its self-interaction avoided. So it may belong or pass to the host, and that charge may not be stable. This Be has no valence electron left to give once the defect's charge is −1, so at +1 the further holes are on the host's atoms. Only the nearest neighbours are listed, so longer bonds may be left out. HSE06 often makes so wide a gap too narrow, by a few tenths of an eV or, in the widest, by over 2 eV, so levels may lie further from one edge or both than is given, and one just inside the true gap may be missed. The edges' error also passes into the formation energies of charged states, and of those with a shallow or localised carrier.", "The remaining notes are on the crystal's structure and ground state.", "The crystal lies 7 meV per atom above another structure of this formula, one built by analogy with a form of SrB₂S₄, in space group P2_1/c."]}, "run_times": {"this_property": ["Our DFT code, r²SCAN single point (28 atoms, 24 k-points): 12 s on 4 vCPUs (Intel Xeon 6975P-C).", "Our DFT code, HSE06 single point with band energies (28 atoms, 30 k-points, bands at 1 k-point): 88 s on 16 vCPUs (AMD EPYC).", "Our DFT code, r²SCAN single point with band energies (28 atoms, 64 k-points, bands at 4 k-points): 18 s on 4 vCPUs (AMD EPYC).", "Our DFT code, r²SCAN DFPT Γ-point phonons, permittivity and Born charges with their ground state (28 atoms, 24 k-points, further k-points of its own for the field's response): 5 s on one H100 GPU.", "pydefect, finite-size charge corrections, 10 runs: 2 to 3 s each on 4 vCPUs (AMD EPYC), summing to 23 s.", "Its runs, timed or not, include those on the perfect crystal, and any on an element, but not those behind its hull of competing phases."]}}